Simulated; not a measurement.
{"property": "core-level binding energies and their shifts (XPS)", "surface": "bare Ir(111)", "species": "SiH2(NEt2)2 (bis(diethylamino)silane), adsorbed whole. 1 of its H is bonded to 1 Ir of the surface.", "structure_from": "r²SCAN+rVV10 in our DFT code relaxed it, after a search with a learned potential. It's the lowest structure found in which the adsorbate stays whole, but the search also met a lower product of a reaction. In that functional it lies at -1.68 eV from the clean slab and the free adsorbate.", "series": ["Core levels after adsorption of the disubstituted silanes, SiH2X2, on bare Ir(111), changing the group X", "Core levels after adsorption of SiH2(NEt2)2 on the close-packed faces of bare metals, changing the metal"], "slab": "The slab was cut from the bulk crystal, with 4 atomic layers. The lowest 2 are held at the bulk's places. Its pattern was then repeated in a wider cell. Here its cell has 100 Ir, Si, 22 H, 8 C and 2 N in all, on 1.59 nm², which makes 0.63 of the added species per nm².", "definition": "A binding energy is the energy that takes one electron out of that atom's core shell, with the other electrons relaxed and the nuclei held, as in the main line of an X-ray photoelectron spectrum (XPS). It counts from the Fermi level. For a shift from a gas, the clean face's work function is added. A shift is this line less the other, so that a positive one is a higher binding energy. Its initial-state part is the change in the depth of the shell's Kohn–Sham level without a hole, and its final-state part is the rest, which is negative where the hole is better screened. Satellites, multiplets and vibrations are left out.", "method": "Plane-wave PAW DFT in VASP 6.6.1, in r²SCAN, RPBE and PBEsol, all on that one structure, with a cutoff of 450 eV, real-space projectors, Gaussian smearing of 0.15 eV, a shifted 3×3 mesh, and the Coulomb kernel cut off across the vacuum. The PAW files are Ir, Si_GW, H, C and N_GW. Each energy is the difference of two self-consistent total energies, with and without the hole (ΔSCF). The hole is spherical and has no spin, and the rest of the core is frozen. The runs have no spin. The electron goes to the Fermi level. Our own classical correction, for a charge and its mirror image with the calculated dipole, takes out the repulsion of the hole's periodic images. Charges are Bader's, from critic2, and count the hole's own. They're only a rough guide to a shift, since a hole makes its atom's basin swell, and the border between two atoms of one element moves easily. So a species' gain of Bader electrons overstates what the hole draws from the slab, most of all where its atom is bonded to the surface. A bond here is a distance within about 0.4 Å of the sum of two covalent radii.", "scale": "The calculation gives only differences, so each functional is made to match one measured line of each element, which no shift depends on: Si 2p3/2 at 107.1 eV in SiH4 gas (our estimate from the 107.3 eV that Ozaki et al., 2016 give for Si 2p, which we take for the doublet's centre); N 1s at 405.52 eV in NH3 gas (as given by Jana and Herbert, 2023); C 1s at 290.84 eV in CH4 gas (as given by Wang and Chong, 2025); Ir 4f7/2 at 60.8 eV from the Fermi level in iridium (as given by the X-Ray Data Booklet).", "known_errors": "Our lab check was on faces of metals, clean and with atoms or small molecules. r²SCAN missed 19 measured shifts of the substrate's own top atoms by 0.07 eV on average, or 20% of their mean size (RPBE by 0.06 eV and PBEsol by 0.06 eV), and by 0.1 at most, and had the right sign in 15 of the 15 of 0.2 eV or more. It missed 34 binding energies by 0.20 eV on average, or 0.05% (RPBE by 0.26 eV and PBEsol by 0.27 eV), and by 0.7 at most. In a change of those from one species or surface to another it missed by 0.29 eV, or 23% of the changes' mean size. That met our own marks. It had no case like this one, with such a species on this sort of substrate, so these values' errors may be larger. On the molecules by which we chose the PAW files, r²SCAN's shifts differed on average from those of all-electron PySCF, whose whole core relaxes, by 0.18 eV for Si (7%; 6 molecules; 0.11 eV in the final-state part alone), 0.04 eV for N (1%; 8 molecules; 0.02 eV in the final-state part alone) and 0.05 eV for C (1%; 10 molecules; 0.03 eV in the final-state part alone). No all-electron calculation has tested the frozen core of Ir. In tests on Al, Cu or Ru, a line moved by 0.02 eV on average and 0.07 at most with the holes twice as far apart, at the same coverage (6 holes, in PBEsol); by 0.01 eV on average and 0.02 at most with a finer k-mesh (6 holes, in PBEsol); by 0.04 eV on average and 0.14 at most with a cutoff of 600 eV and exact projectors (6 holes, in r²SCAN). At the top of a tall species the holes' distance moved one by 0.11 eV. No thicker slab of a metal was tested. No shift of a surface species from a free molecule was checked against measurements, and such a one also has the error of the face's vacuum level. The lines are for this coverage, and include the field of the species in the other cells. In three PBEsol tests outside metals, a quarter of the coverage moved a line by 0.14 to 0.37 eV, or 14 to 27% of the species' change to the vacuum level. A line also depends on its structure: bonds 0.02 Å shorter moved one molecule's Hf 4f by 0.22 eV.", "substrate": {"about": "Its own lines are of a hole in a supercell of 64 atoms of the bulk crystal, at the slab's calculated lattice. The scales' crystals have lattices of their own, so even a pure metal's line can differ a little from the one that sets its scale.", "binding_energy_eV": {"Ir 4f7/2": {"r²SCAN": 60.81, "RPBE": 60.81, "PBEsol": 60.81}}, "clean_face's_work_function_eV": {"r²SCAN": 5.56, "RPBE": 5.35, "PBEsol": 5.64}, "work_function_with_the_species_in_r²SCAN_eV": 4.45}, "lines": [{"line": "Si 2p3/2", "atom": "Si1", "which_is": "Si in SiH2(NEt2)2, bonded to 2 H and 2 N", "atoms_like_it_with_itself": 1, "bond_lengths_ang": {"H": [1.48, 1.48], "N": [1.73, 1.75]}, "height_over_the_clean_face's_outermost_heavy_atom_ang": 4.5, "doubt": "The hole draws much of an electron from the slab, although it lies over 4 Å above the surface. That state may be weak in a spectrum, whose main line would then lie higher.", "binding_energy_eV": {"r²SCAN": 100.78, "RPBE": 100.79, "PBEsol": 100.68}, "shifts": [{"from": "free SiH2(NEt2)2's Si bonded to 2 H and 2 N", "eV": {"r²SCAN": 0.22, "RPBE": 0.12, "PBEsol": 0.26}, "initial-state_part_in_r²SCAN_eV": 1.93, "final-state_part_in_r²SCAN_eV": -1.71}], "in_r²SCAN": {"bader_charge_without_and_with_the_hole_e": [2.85, 2.42], "species'_gain_of_bader_electrons_with_the_hole": 0.5, "correction_for_the_hole's_images_already_included_eV": -0.09}}, {"line": "N 1s", "atom": "N2", "which_is": "N in SiH2(NEt2)2, bonded to 2 C and Si", "atoms_like_it_with_itself": 2, "bond_lengths_ang": {"C": [1.43, 1.46], "Si": [1.73]}, "height_over_the_clean_face's_outermost_heavy_atom_ang": 4.0, "binding_energy_eV": {"r²SCAN": 397.98, "RPBE": 398.03, "PBEsol": 398.1}, "shifts": [{"from": "free SiH2(NEt2)2's N bonded to 2 C and Si", "eV": {"r²SCAN": 0.0, "RPBE": -0.1, "PBEsol": 0.03}, "initial-state_part_in_r²SCAN_eV": 2.0, "final-state_part_in_r²SCAN_eV": -2.0}], "in_r²SCAN": {"bader_charge_without_and_with_the_hole_e": [-1.56, -1.36], "species'_gain_of_bader_electrons_with_the_hole": 0.46, "range_of_the_like_atoms'_initial-state_shifts_from_this_one_eV": [0.0, 0.25], "correction_for_the_hole's_images_already_included_eV": -0.07}}, {"line": "C 1s", "atom": "C3", "which_is": "C in SiH2(NEt2)2, bonded to 2 H, N and C", "atoms_like_it_with_itself": 4, "bond_lengths_ang": {"H": [1.1, 1.12], "N": [1.46], "C": [1.51]}, "height_over_the_clean_face's_outermost_heavy_atom_ang": 3.4, "binding_energy_eV": {"r²SCAN": 284.91, "RPBE": 284.93, "PBEsol": 284.9}, "shifts": [{"from": "free SiH2(NEt2)2's C bonded to 2 H, N and C", "eV": {"r²SCAN": -0.68, "RPBE": -0.79, "PBEsol": -0.64}, "initial-state_part_in_r²SCAN_eV": 1.59, "final-state_part_in_r²SCAN_eV": -2.27}], "in_r²SCAN": {"bader_charge_without_and_with_the_hole_e": [0.42, -0.74], "species'_gain_of_bader_electrons_with_the_hole": 0.46, "range_of_the_like_atoms'_initial-state_shifts_from_this_one_eV": [-0.15, 0.44], "correction_for_the_hole's_images_already_included_eV": -0.03}}, {"line": "C 1s", "atom": "C4", "which_is": "C in SiH2(NEt2)2, bonded to 3 H and C", "atoms_like_it_with_itself": 4, "bond_lengths_ang": {"H": [1.09, 1.09, 1.09], "C": [1.52]}, "height_over_the_clean_face's_outermost_heavy_atom_ang": 3.6, "binding_energy_eV": {"r²SCAN": 284.13, "RPBE": 284.2, "PBEsol": 284.1}, "shifts": [{"from": "free SiH2(NEt2)2's C bonded to 3 H and C", "eV": {"r²SCAN": -0.51, "RPBE": -0.61, "PBEsol": -0.48}, "initial-state_part_in_r²SCAN_eV": 1.36, "final-state_part_in_r²SCAN_eV": -1.87}], "in_r²SCAN": {"bader_charge_without_and_with_the_hole_e": [-0.03, -1.12], "species'_gain_of_bader_electrons_with_the_hole": 0.39, "range_of_the_like_atoms'_initial-state_shifts_from_this_one_eV": [-0.13, 0.12], "correction_for_the_hole's_images_already_included_eV": -0.05}}, {"line": "Ir 4f7/2", "atom": "Ir5", "which_is": "surface Ir bonded to H and 9 Ir", "atoms_like_it_with_itself": 1, "bond_lengths_ang": {"H": [1.89], "Ir": "2.69 to 2.73"}, "height_over_the_clean_face's_outermost_heavy_atom_ang": 0.0, "binding_energy_eV": {"r²SCAN": 60.46, "RPBE": 60.45, "PBEsol": 60.47}, "shifts": [{"from": "the substrate's own line", "eV": {"r²SCAN": -0.35, "RPBE": -0.35, "PBEsol": -0.34}, "initial-state_part_in_r²SCAN_eV": -0.39, "final-state_part_in_r²SCAN_eV": 0.04}], "in_r²SCAN": {"bader_charge_without_and_with_the_hole_e": [-0.06, -0.21], "correction_for_the_hole's_images_already_included_eV": 0.0}}], "agreement_of_the_functionals": {"shifts_whose_sign_they_agree_on": 4, "shifts_whose_sign_they_disagree_on": 0, "other_shifts_within_0.1_eV_of_zero_in_one_or_more": 1, "their_mean_span": "0.12 eV, or 33% of the shifts' mean size"}, "clean_face's_top_atoms'_binding_energies_in_r²SCAN_eV": ["Ir bonded to 9 Ir, 0.0 Å deep: 60.34", "Ir bonded to 12 Ir, 2.2 Å deep: 60.96"], "structure": {"about": "In Å, with z along the outward normal. The atoms with lines are numbered, and the rest of the species and the slab's nearest atoms follow.", "cell_ang": [[13.555, 0.0, 0.0], [-6.777, 11.739, 0.0], [0.0, 0.0, 23.0]], "atoms": ["Si1 0.00 0.00 0.00", "N2 -1.30 -0.98 -0.57", "C3 2.49 -0.71 -1.17", "C4 -3.74 -0.60 -0.98", "Ir5 1.71 1.60 -4.51", "H 0.41 -0.65 1.27", "H -0.53 1.37 0.18", "C 3.09 2.16 -1.12", "C 1.73 1.57 -1.44", "N 1.45 0.28 -0.93", "C 2.05 -2.14 -0.93", "H 3.23 2.22 -0.04", "H 3.91 1.58 -1.56", "H 3.16 3.17 -1.54", "H 0.93 2.26 -1.20", "H 1.68 1.51 -2.62", "H 2.80 -0.62 -2.24", "H 3.39 -0.48 -0.59", "H 1.19 -2.39 -1.55", "H 1.80 -2.32 0.12", "H 2.87 -2.82 -1.20", "C -1.66 -3.38 -1.17", "C -1.52 -2.34 -0.08", "C -2.30 -0.41 -1.43", "H -0.79 -3.38 -1.84", "H -2.55 -3.20 -1.79", "H -1.76 -4.38 -0.74", "H -2.41 -2.36 0.56", "H -0.67 -2.59 0.56", "H -2.09 0.64 -1.59", "H -2.22 -0.87 -2.49", "H -4.05 -1.65 -0.99", "H -3.88 -0.21 0.03", "H -4.40 -0.06 -1.66", "Ir -2.35 -0.75 -4.51", "Ir 3.08 -0.76 -4.53", "Ir 0.36 2.38 -6.71", "Ir 3.06 2.38 -6.71", "Ir 1.71 0.04 -6.71", "Ir -1.01 1.60 -4.54", "Ir 0.36 -0.76 -4.55", "Ir 0.35 3.96 -4.54", "Ir 3.07 3.96 -4.54", "Ir -0.99 -3.11 -4.54", "Ir 4.44 1.60 -4.54", "Ir 3.06 8.63 -4.54", "Ir 1.71 10.99 -4.54", "Ir 1.71 -3.10 -4.54", "Ir -3.71 1.61 -4.54", "Ir 4.42 6.29 -4.54", "Ir 0.36 -5.45 -4.54"]}, "run_times": ["the ground state of a slab in VASP, in PBEsol and then RPBE and then r²SCAN (133 atoms): 6,021 s on 16 vCPUs (AMD EPYC).", "a core hole of a slab in VASP, in PBEsol and then RPBE and then r²SCAN, 5 runs (133 atoms): 8,137 to 9,508 s each on 16 vCPUs (AMD EPYC, Intel Xeon)."]}